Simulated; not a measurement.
{"material": "amorphous Hf₀.₅Ti₀.₅O₁.₇₁N₀.₁₉ on GaN", "family": "amorphous insulators on GaN and silicon carbide", "design": {"channel": "GaN", "host": "Hf", "guest": "Ti", "share": 0.5, "nitrogen": 0.1}, "what": "one periodic stack of amorphous Hf₀.₅Ti₀.₅O₁.₇₁N₀.₁₉ and GaN(0001), with two interfaces", "formula": "Ga120Hf19Ti19H18N128O73", "method": "Quenched from the melt with the learned potential PET-MAD, and partly relaxed in r²SCAN with the channel's inner planes held. The barriers use this stack's line-up, HSE06 edges for the channel, and dielectric-dependent PBE0 edges for the vibrating glass. The channel is two mirrored halves, whose backs are capped with hydrogen and face each other across a gap.", "check_against_measurements": {"summary": "Barriers for holes were compared with 18 photoemission values from three groups, mostly of simple oxides on GaN. A change of insulator within one group's values was 0.63 eV off, against 1.03 eV for predicting no change, but among the metal oxides alone it was hardly better than predicting no change. Barriers for electrons failed the same check (1.6 eV off, no better than no change), and oxynitrides, the interface's own dipole and the other properties are unchecked.", "properties": {"barrier for holes": {"bar": "missed, with an error in a change of 0.63 eV, where 0.5 was allowed and predicting no change gives 1.03", "least_change_taken_as_resolved": "0.65 eV"}}, "failed": {"barrier for electrons": "an error in a change of 1.63 eV, against a bar of 0.50 and 1.60 for predicting no change"}}, "known_limit": "Against 12 measured cases on GaN and SiC, ten of this method's conduction edges were within about 0.8 eV, as often high as low. MgO's was about 3 eV too low, and that of an oxide of Al and Ti 1.5 eV too high. So a change in the barrier for electrons between insulators was no better than predicting none.", "caveats": ["By our own rule, a cell is partly crystallised if its cations' strongest Bragg peak is over half a perfect crystal's. Glassy ones have 0.15 to 0.4 of it, and some lie between.", "The hybrid's gaps of these glasses can miss those of real films by about 2 eV either way. Silica's is 9.9 eV against a measured 8.9 (Afanas'ev and Stesmans, 2000), and MgO's barriers on GaN are 2.3 eV for holes and 0.1 for electrons, against a measured 1.2 and 2.8 (Supardan and colleagues, 2019)."], "against_photoemission": "This very pair wasn't compared. In the check's HfO₂ on GaN, the barrier for holes is 0.31 eV above the median of 2 series of measurements (whose values span 1.3 eV). In the check's TiO₂ on GaN, the insulator's conduction edge over the channel's valence edge is 0.53 eV above one group's measured value, and the barrier for holes is 0.34 eV above one group's measured value. Nitrogen moves the valence edge, and this design may miss by another amount.", "quench_ps": 13.8, "partly_crystallised": false, "strongest_bragg_peak_of_the_cations": 0.197, "barriers_ev": {"electrons": 0.857, "holes": 0.296}, "r2scan_gap_at_one_k_point_ev": 1.891, "largest_force_left_ev_angstrom": 0.109, "structure_from_learned_potential": {"lattice_angstrom": [[9.567, 5.524, 0.0], [-9.567, 5.524, 0.0], [0.0, 0.0, 45.906]], "sites_fractional": [["Ga", 0.005, 0.5042, 0.6104], ["Ga", 0.1677, 0.8313, 0.6098], ["Ga", 0.0006, 0.0003, 0.6091], ["Ga", 0.1674, 0.3323, 0.6096], ["Ga", 0.3353, 0.6679, 0.6118], ["Ga", 0.3361, 0.168, 0.6117], ["Ga", 0.4986, 0.4989, 0.6138], ["Ga", 0.6664, 0.8338, 0.6109], ["Ga", 0.5014, 0.0018, 0.6108], ["Ga", 0.6726, 0.3392, 0.6117], ["Ga", 0.8352, 0.67, 0.6087], ["Ga", 0.836, 0.1707, 0.61], ["N", 0.1713, 0.6667, 0.596], ["N", 0.3339, 0.0015, 0.5977], ["N", 0.1687, 0.1659, 0.5967], ["N", 0.3352, 0.5002, 0.598], ["N", 0.5003, 0.8335, 0.5972], ["N", 0.5035, 0.3356, 0.5981], ["N", 0.6632, 0.6649, 0.5971], ["N", 0.8328, 0.0017, 0.5967], ["N", 0.6695, 0.1722, 0.5972], ["N", 0.8381, 0.5041, 0.5966], ["N", 0.0024, 0.8349, 0.5964], ["N", 0.003, 0.3356, 0.5968], ["Ga", 0.1675, 0.6663, 0.5542], ["Ga", 0.3336, 0.0005, 0.5549], ["Ga", 0.1674, 0.1665, 0.5543], ["Ga", 0.3344, 0.5006, 0.5551], ["Ga", 0.4998, 0.833, 0.5548], ["Ga", 0.5008, 0.3341, 0.5553], ["Ga", 0.6652, 0.6659, 0.5547], ["Ga", 0.8327, 1.0, 0.5543], ["Ga", 0.667, 0.1677, 0.5547], ["Ga", 0.8339, 0.5001, 0.5543], ["Ga", 0.0005, 0.8334, 0.554], ["Ga", 0.0004, 0.3337, 0.5543], ["N", 0.0, 0.5, 0.5407], ["N", 0.1667, 0.8333, 0.5407], ["N", 0.0, 0.0, 0.5407], ["N", 0.1667, 0.3333, 0.5407], ["N", 0.3333, 0.6667, 0.5407], ["N", 0.3333, 0.1667, 0.5407], ["N", 0.5, 0.5, 0.5407], ["N", 0.6667, 0.8333, 0.5407], ["N", 0.5, 0.0, 0.5407], ["N", 0.6667, 0.3333, 0.5407], ["N", 0.8333, 0.6667, 0.5407], ["N", 0.8333, 0.1667, 0.5407], ["Ga", 0.0, 0.5, 0.498], ["Ga", 0.1667, 0.8333, 0.498], ["Ga", 0.0, 0.0, 0.498], ["Ga", 0.1667, 0.3333, 0.498], ["Ga", 0.3333, 0.6667, 0.498], ["Ga", 0.3333, 0.1667, 0.498], ["Ga", 0.5, 0.5, 0.498], ["Ga", 0.6667, 0.8333, 0.498], ["Ga", 0.5, 0.0, 0.498], ["Ga", 0.6667, 0.3333, 0.498], ["Ga", 0.8333, 0.6667, 0.498], ["Ga", 0.8333, 0.1667, 0.498], ["N", 0.1667, 0.6667, 0.4841], ["N", 0.3333, 1.0, 0.4841], ["N", 0.1667, 0.1667, 0.4841], ["N", 0.3333, 0.5, 0.4841], ["N", 0.5, 0.8333, 0.4841], ["N", 0.5, 0.3333, 0.4841], ["N", 0.6667, 0.6667, 0.4841], ["N", 0.8333, 1.0, 0.4841], ["N", 0.6667, 0.1667, 0.4841], ["N", 0.8333, 0.5, 0.4841], ["N", 0.0, 0.8333, 0.4841], ["N", 1.0, 0.3333, 0.4841], ["Ga", 0.1667, 0.6667, 0.4415], ["Ga", 0.3333, 1.0, 0.4415], ["Ga", 0.1667, 0.1667, 0.4415], ["Ga", 0.3333, 0.5, 0.4415], ["Ga", 0.5, 0.8333, 0.4415], ["Ga", 0.5, 0.3333, 0.4415], ["Ga", 0.6667, 0.6667, 0.4415], ["Ga", 0.8333, 1.0, 0.4415], ["Ga", 0.6667, 0.1667, 0.4415], ["Ga", 0.8333, 0.5, 0.4415], ["Ga", 0.0, 0.8333, 0.4415], ["Ga", 1.0, 0.3333, 0.4415], ["N", 0.0, 0.5, 0.4275], ["N", 0.1667, 0.8333, 0.4275], ["N", 0.0, 0.0, 0.4275], ["N", 0.1667, 0.3333, 0.4275], ["N", 0.3333, 0.6667, 0.4275], ["N", 0.3333, 0.1667, 0.4275], ["N", 0.5, 0.5, 0.4275], ["N", 0.6667, 0.8333, 0.4275], ["N", 0.5, 0.0, 0.4275], ["N", 0.6667, 0.3333, 0.4275], ["N", 0.8333, 0.6667, 0.4275], ["N", 0.8333, 0.1667, 0.4275], ["Ga", 0.0, 0.5, 0.3849], ["Ga", 0.1667, 0.8333, 0.3849], ["Ga", 0.0, 0.0, 0.3849], ["Ga", 0.1667, 0.3333, 0.3849], ["Ga", 0.3333, 0.6667, 0.3849], ["Ga", 0.3333, 0.1667, 0.3849], ["Ga", 0.5, 0.5, 0.3849], ["Ga", 0.6667, 0.8333, 0.3849], ["Ga", 0.5, 0.0, 0.3849], ["Ga", 0.6667, 0.3333, 0.3849], ["Ga", 0.8333, 0.6667, 0.3849], ["Ga", 0.8333, 0.1667, 0.3849], ["N", 0.1667, 0.6667, 0.371], ["N", 0.3333, 1.0, 0.371], ["N", 0.1667, 0.1667, 0.371], ["N", 0.3333, 0.5, 0.371], ["N", 0.5, 0.8333, 0.371], ["N", 0.5, 0.3333, 0.371], ["N", 0.6667, 0.6667, 0.371], ["N", 0.8333, 1.0, 0.371], ["N", 0.6667, 0.1667, 0.371], ["N", 0.8333, 0.5, 0.371], ["N", 0.0, 0.8333, 0.371], ["N", 1.0, 0.3333, 0.371], ["H", 0.3333, 1.0, 0.3487], ["H", 0.1667, 0.1667, 0.3487], ["H", 0.3333, 0.5, 0.3487], ["H", 0.5, 0.8333, 0.3487], ["H", 0.6667, 0.6667, 0.3487], ["H", 0.6667, 0.1667, 0.3487], ["H", 0.8333, 0.5, 0.3487], ["H", 0.0, 0.8333, 0.3487], ["H", 1.0, 0.3333, 0.3487], ["Ga", 0.9968, 0.4973, 0.9997], ["Ga", 0.1666, 0.8304, 0.999], ["Ga", 0.0017, 0.9982, 1.0], ["Ga", 0.1619, 0.3267, 0.9979], ["Ga", 0.3314, 0.6622, 0.0011], ["Ga", 0.3307, 0.1646, 0.0012], ["Ga", 0.4966, 0.4977, 0.0019], ["Ga", 0.6701, 0.8319, 0.0035], ["Ga", 0.5036, 0.9987, 0.0007], ["Ga", 0.6658, 0.3332, 0.0005], ["Ga", 0.8308, 0.6643, 0.9992], ["Ga", 0.8341, 0.1677, 0.0014], ["N", 0.1642, 0.6636, 0.0139], ["N", 0.3344, 0.9981, 0.0133], ["N", 0.1658, 0.165, 0.0146], ["N", 0.328, 0.4939, 0.0134], ["N", 0.5005, 0.8306, 0.0148], ["N", 0.4989, 0.3323, 0.0145], ["N", 0.6653, 0.6623, 0.0148], ["N", 0.8368, 0.0006, 0.0149], ["N", 0.6648, 0.1671, 0.0143], ["N", 0.8305, 0.4994, 0.0143], ["N", 0.9992, 0.8289, 0.0128], ["N", 0.0009, 0.3336, 0.0138], ["Ga", 0.1659, 0.6663, 0.0563], ["Ga", 0.3333, 0.9996, 0.0563], ["Ga", 0.1665, 0.167, 0.0566], ["Ga", 0.3318, 0.4985, 0.0564], ["Ga", 0.4997, 0.833, 0.0571], ["Ga", 0.5002, 0.3331, 0.0568], ["Ga", 0.6671, 0.6657, 0.0572], ["Ga", 0.8348, 0.0007, 0.0571], ["Ga", 0.6663, 0.1669, 0.0568], ["Ga", 0.8331, 0.5002, 0.0565], ["Ga", 0.0, 0.8326, 0.056], ["Ga", 0.0009, 0.3339, 0.0563], ["N", 0.0, 0.5, 0.0705], ["N", 0.1667, 0.8333, 0.0705], ["N", 0.0, 0.0, 0.0705], ["N", 0.1667, 0.3333, 0.0705], ["N", 0.3333, 0.6667, 0.0705], ["N", 0.3333, 0.1667, 0.0705], ["N", 0.5, 0.5, 0.0705], ["N", 0.6667, 0.8333, 0.0705], ["N", 0.5, 0.0, 0.0705], ["N", 0.6667, 0.3333, 0.0705], ["N", 0.8333, 0.6667, 0.0705], ["N", 0.8333, 0.1667, 0.0705], ["Ga", 0.0, 0.5, 0.1132], ["Ga", 0.1667, 0.8333, 0.1132], ["Ga", 0.0, 0.0, 0.1132], ["Ga", 0.1667, 0.3333, 0.1132], ["Ga", 0.3333, 0.6667, 0.1132], ["Ga", 0.3333, 0.1667, 0.1132], ["Ga", 0.5, 0.5, 0.1132], ["Ga", 0.6667, 0.8333, 0.1132], ["Ga", 0.5, 0.0, 0.1132], ["Ga", 0.6667, 0.3333, 0.1132], ["Ga", 0.8333, 0.6667, 0.1132], ["Ga", 0.8333, 0.1667, 0.1132], ["N", 0.1667, 0.6667, 0.1271], ["N", 0.3333, 1.0, 0.1271], ["N", 0.1667, 0.1667, 0.1271], ["N", 0.3333, 0.5, 0.1271], ["N", 0.5, 0.8333, 0.1271], ["N", 0.5, 0.3333, 0.1271], ["N", 0.6667, 0.6667, 0.1271], ["N", 0.8333, 1.0, 0.1271], ["N", 0.6667, 0.1667, 0.1271], ["N", 0.8333, 0.5, 0.1271], ["N", 0.0, 0.8333, 0.1271], ["N", 1.0, 0.3333, 0.1271], ["Ga", 0.1667, 0.6667, 0.1697], ["Ga", 0.3333, 1.0, 0.1697], ["Ga", 0.1667, 0.1667, 0.1697], ["Ga", 0.3333, 0.5, 0.1697], ["Ga", 0.5, 0.8333, 0.1697], ["Ga", 0.5, 0.3333, 0.1697], ["Ga", 0.6667, 0.6667, 0.1697], ["Ga", 0.8333, 1.0, 0.1697], ["Ga", 0.6667, 0.1667, 0.1697], ["Ga", 0.8333, 0.5, 0.1697], ["Ga", 0.0, 0.8333, 0.1697], ["Ga", 1.0, 0.3333, 0.1697], ["N", 0.0, 0.5, 0.1837], ["N", 0.1667, 0.8333, 0.1837], ["N", 0.0, 0.0, 0.1837], ["N", 0.1667, 0.3333, 0.1837], ["N", 0.3333, 0.6667, 0.1837], ["N", 0.3333, 0.1667, 0.1837], ["N", 0.5, 0.5, 0.1837], ["N", 0.6667, 0.8333, 0.1837], ["N", 0.5, 0.0, 0.1837], ["N", 0.6667, 0.3333, 0.1837], ["N", 0.8333, 0.6667, 0.1837], ["N", 0.8333, 0.1667, 0.1837], ["Ga", 0.0, 0.5, 0.2263], ["Ga", 0.1667, 0.8333, 0.2263], ["Ga", 0.0, 0.0, 0.2263], ["Ga", 0.1667, 0.3333, 0.2263], ["Ga", 0.3333, 0.6667, 0.2263], ["Ga", 0.3333, 0.1667, 0.2263], ["Ga", 0.5, 0.5, 0.2263], ["Ga", 0.6667, 0.8333, 0.2263], ["Ga", 0.5, 0.0, 0.2263], ["Ga", 0.6667, 0.3333, 0.2263], ["Ga", 0.8333, 0.6667, 0.2263], ["Ga", 0.8333, 0.1667, 0.2263], ["N", 0.1667, 0.6667, 0.2402], ["N", 0.3333, 1.0, 0.2402], ["N", 0.1667, 0.1667, 0.2402], ["N", 0.3333, 0.5, 0.2402], ["N", 0.5, 0.8333, 0.2402], ["N", 0.5, 0.3333, 0.2402], ["N", 0.6667, 0.6667, 0.2402], ["N", 0.8333, 1.0, 0.2402], ["N", 0.6667, 0.1667, 0.2402], ["N", 0.8333, 0.5, 0.2402], ["N", 0.0, 0.8333, 0.2402], ["N", 1.0, 0.3333, 0.2402], ["H", 0.3333, 1.0, 0.2625], ["H", 0.1667, 0.1667, 0.2625], ["H", 0.3333, 0.5, 0.2625], ["H", 0.5, 0.8333, 0.2625], ["H", 0.6667, 0.6667, 0.2625], ["H", 0.6667, 0.1667, 0.2625], ["H", 0.8333, 0.5, 0.2625], ["H", 0.0, 0.8333, 0.2625], ["H", 1.0, 0.3333, 0.2625], ["O", 0.6492, 0.0191, 0.8981], ["Ti", 0.3087, 0.3105, 0.673], ["Ti", 0.8387, 0.6591, 0.822], ["Ti", 0.2841, 0.7339, 0.8256], ["Ti", 0.0028, 0.1702, 0.6758], ["O", 0.1532, 0.7918, 0.6487], ["O", 0.1992, 0.6366, 0.7539], ["O", 0.6593, 0.8536, 0.7866], ["O", 0.3833, 0.1246, 0.7863], ["O", 0.7959, 0.5436, 0.8541], ["O", 0.3302, 0.6641, 0.6529], ["Hf", 0.1575, 0.4716, 0.7239], ["O", 0.2017, 0.835, 0.9591], ["O", 0.4746, 0.2536, 0.907], ["Ti", 0.7935, 0.3594, 0.7845], ["Hf", 0.1505, 0.7635, 0.8869], ["Hf", 0.9294, 0.4629, 0.8667], ["O", 0.7738, 0.506, 0.7015], ["O", 0.0853, 0.8906, 0.8762], ["Ti", 0.5894, 0.0887, 0.8264], ["O", 0.8458, 0.0151, 0.69], ["O", 0.3666, 0.6476, 0.8624], ["O", 0.6512, 0.3464, 0.9592], ["N", 0.9466, 0.2874, 0.8742], ["N", 0.4539, 0.4018, 0.8546], ["Hf", 0.4678, 0.6574, 0.6867], ["O", 0.9295, 0.1054, 0.7975], ["O", 0.5128, 0.968, 0.9594], ["O", 0.6558, 0.1533, 0.7907], ["O", 0.1156, 0.3149, 0.7522], ["O", 0.8892, 0.0588, 0.9174], ["Ti", 0.1171, 0.0618, 0.8659], ["O", 0.7377, 0.0797, 0.8393], ["Hf", 0.7953, 0.9112, 0.8222], ["N", 0.125, 0.6411, 0.8531], ["N", 0.9505, 0.0585, 0.854], ["O", 0.7083, 0.205, 0.6991], ["O", 0.8579, 0.5529, 0.7949], ["O", 0.5782, 0.8657, 0.7007], ["O", 0.9515, 0.8535, 0.8141], ["Hf", 0.8308, 0.5, 0.9345], ["O", 0.686, 0.6702, 0.8161], ["Ti", 0.6765, 0.5315, 0.6687], ["Hf", 0.1648, 0.9615, 0.7941], ["Hf", 0.9775, 0.2481, 0.8306], ["N", 0.4804, 0.9601, 0.745], ["O", 0.4328, 0.4358, 0.7967], ["O", 0.8043, 0.1473, 0.9627], ["O", 0.1758, 0.3687, 0.8292], ["Ti", 0.6391, 0.6536, 0.9399], ["O", 0.6921, 0.8249, 0.9633], ["O", 0.6576, 0.3413, 0.7594], ["O", 0.3395, 0.1953, 0.6518], ["Ti", 0.1727, 0.6779, 0.6726], ["O", 0.0854, 0.0301, 0.7584], ["O", 0.3352, 0.6727, 0.961], ["O", 0.9428, 0.8433, 0.705], ["Hf", 0.8639, 0.3879, 0.6826], ["O", 0.6758, 0.6745, 0.6954], ["O", 0.4374, 0.9087, 0.8383], ["O", 0.7685, 0.3741, 0.8975], ["O", 0.5646, 0.2328, 0.8415], ["Hf", 0.6701, 0.0402, 0.6756], ["Ti", 0.0441, 0.6297, 0.7726], ["Hf", 0.6034, 0.3911, 0.8775], ["Ti", 0.3025, 0.8158, 0.7333], ["O", 0.165, 0.3044, 0.6504], ["O", 0.9773, 0.9896, 0.6493], ["O", 0.3646, 0.153, 0.7209], ["O", 0.5241, 0.0141, 0.6496], ["O", 0.1421, 0.1547, 0.6961], ["O", 0.9565, 0.4883, 0.9612], ["O", 0.8847, 0.3667, 0.824], ["Ti", 0.8181, 0.6665, 0.7251], ["O", 0.0167, 0.5089, 0.6506], ["O", 0.3802, 0.6522, 0.8051], ["O", 0.9908, 0.6063, 0.905], ["O", 0.6703, 0.8373, 0.6515], ["O", 0.3454, 0.1924, 0.9613], ["O", 0.8022, 0.6504, 0.9579], ["Ti", 0.841, 0.1018, 0.8809], ["O", 0.5796, 0.751, 0.9151], ["O", 0.0021, 0.3096, 0.6975], ["N", 0.2222, 0.1007, 0.8303], ["N", 0.1648, 0.7714, 0.8015], ["Hf", 0.5206, 0.8177, 0.8803], ["O", 0.7113, 0.3908, 0.6516], ["Ti", 0.8356, 0.8558, 0.6724], ["O", 0.0404, 0.5485, 0.7026], ["Hf", 0.1654, 0.992, 0.7182], ["O", 0.6516, 0.5292, 0.9133], ["O", 0.6724, 0.832, 0.8565], ["O", 0.8266, 0.0572, 0.7428], ["Hf", 0.3666, 0.5062, 0.836], ["O", 0.3037, 0.679, 0.7047], ["Hf", 0.6255, 0.9034, 0.7445], ["Ti", 0.4874, 0.3239, 0.942], ["O", 0.2226, 0.8536, 0.701], ["O", 0.1387, 0.2948, 0.9582], ["O", 0.8147, 0.6849, 0.6491], ["Hf", 0.4944, 0.1523, 0.7502], ["O", 0.7074, 0.646, 0.7547], ["O", 0.2216, 0.9108, 0.7528], ["O", 0.1667, 0.1569, 0.9009], ["O", 0.9498, 0.4258, 0.764], ["Hf", 0.5479, 0.6333, 0.7793], ["Ti", 0.3435, 0.8212, 0.9451], ["Hf", 0.6985, 0.9859, 0.9395], ["O", 0.3173, 0.4584, 0.7019], ["Hf", 0.4114, 0.2626, 0.8206], ["O", 0.9714, 0.6928, 0.7465], ["Ti", 0.9937, 0.1355, 0.7597], ["Ti", 0.0737, 0.1421, 0.9357], ["N", 0.4898, 0.4894, 0.6571], ["O", 0.0293, 0.0036, 0.9605], ["O", 0.4964, 0.6887, 0.7422], ["O", 0.8493, 0.1874, 0.6508], ["O", 0.5009, 0.5032, 0.9598], ["O", 0.3434, 0.824, 0.9043]]}, "structure_after_r2scan": {"lattice_angstrom": [[9.567, 5.524, 0.0], [-9.567, 5.524, 0.0], [0.0, 0.0, 45.906]], "sites_fractional": [["Ga", 0.0048, 0.5057, 0.6108], ["Ga", 0.1677, 0.8329, 0.61], ["Ga", 0.0003, 0.0014, 0.6093], ["Ga", 0.1675, 0.3335, 0.6099], ["Ga", 0.3347, 0.6693, 0.6126], ["Ga", 0.3359, 0.1696, 0.612], ["Ga", 0.4981, 0.5003, 0.6143], ["Ga", 0.6665, 0.8354, 0.6107], ["Ga", 0.5009, 0.0032, 0.6108], ["Ga", 0.6723, 0.3411, 0.6121], ["Ga", 0.8346, 0.6712, 0.6092], ["Ga", 0.8358, 0.1713, 0.6095], ["N", 0.1712, 0.6681, 0.5963], ["N", 0.3336, 0.0031, 0.5976], ["N", 0.1685, 0.1672, 0.5968], ["N", 0.3349, 0.5017, 0.5983], ["N", 0.4997, 0.8346, 0.5973], ["N", 0.5034, 0.3372, 0.5983], ["N", 0.6631, 0.6661, 0.5973], ["N", 0.8331, 0.0026, 0.5964], ["N", 0.6695, 0.1739, 0.5972], ["N", 0.838, 0.5057, 0.5968], ["N", 0.0019, 0.8357, 0.5965], ["N", 0.0035, 0.3374, 0.5969], ["Ga", 0.1677, 0.6665, 0.5545], ["Ga", 0.3335, 0.0008, 0.5549], ["Ga", 0.1674, 0.1668, 0.5545], ["Ga", 0.3345, 0.501, 0.5553], ["Ga", 0.4995, 0.833, 0.5549], ["Ga", 0.5008, 0.3345, 0.5555], ["Ga", 0.6651, 0.666, 0.5549], ["Ga", 0.8328, 0.0, 0.5543], ["Ga", 0.6669, 0.1681, 0.5548], ["Ga", 0.8339, 0.5004, 0.5546], ["Ga", 0.0004, 0.8335, 0.5542], ["Ga", 0.0007, 0.3342, 0.5545], ["N", 0.0, 0.5, 0.5407], ["N", 0.1667, 0.8333, 0.5407], ["N", 0.0, 0.0, 0.5407], ["N", 0.1667, 0.3333, 0.5407], ["N", 0.3333, 0.6667, 0.5407], ["N", 0.3333, 0.1667, 0.5407], ["N", 0.5, 0.5, 0.5407], ["N", 0.6667, 0.8333, 0.5407], ["N", 0.5, 0.0, 0.5407], ["N", 0.6667, 0.3333, 0.5407], ["N", 0.8333, 0.6667, 0.5407], ["N", 0.8333, 0.1667, 0.5407], ["Ga", 0.0, 0.5, 0.498], ["Ga", 0.1667, 0.8333, 0.498], ["Ga", 0.0, 0.0, 0.498], ["Ga", 0.1667, 0.3333, 0.498], ["Ga", 0.3333, 0.6667, 0.498], ["Ga", 0.3333, 0.1667, 0.498], ["Ga", 0.5, 0.5, 0.498], ["Ga", 0.6667, 0.8333, 0.498], ["Ga", 0.5, 0.0, 0.498], ["Ga", 0.6667, 0.3333, 0.498], ["Ga", 0.8333, 0.6667, 0.498], ["Ga", 0.8333, 0.1667, 0.498], ["N", 0.1667, 0.6667, 0.4841], ["N", 0.3333, 1.0, 0.4841], ["N", 0.1667, 0.1667, 0.4841], ["N", 0.3333, 0.5, 0.4841], ["N", 0.5, 0.8333, 0.4841], ["N", 0.5, 0.3333, 0.4841], ["N", 0.6667, 0.6667, 0.4841], ["N", 0.8333, 1.0, 0.4841], ["N", 0.6667, 0.1667, 0.4841], ["N", 0.8333, 0.5, 0.4841], ["N", 0.0, 0.8333, 0.4841], ["N", 1.0, 0.3333, 0.4841], ["Ga", 0.1667, 0.6667, 0.4415], ["Ga", 0.3333, 1.0, 0.4415], ["Ga", 0.1667, 0.1667, 0.4415], ["Ga", 0.3333, 0.5, 0.4415], ["Ga", 0.5, 0.8333, 0.4415], ["Ga", 0.5, 0.3333, 0.4415], ["Ga", 0.6667, 0.6667, 0.4415], ["Ga", 0.8333, 1.0, 0.4415], ["Ga", 0.6667, 0.1667, 0.4415], ["Ga", 0.8333, 0.5, 0.4415], ["Ga", 0.0, 0.8333, 0.4415], ["Ga", 1.0, 0.3333, 0.4415], ["N", 0.0, 0.5, 0.4275], ["N", 0.1667, 0.8333, 0.4275], ["N", 0.0, 0.0, 0.4275], ["N", 0.1667, 0.3333, 0.4275], ["N", 0.3333, 0.6667, 0.4275], ["N", 0.3333, 0.1667, 0.4275], ["N", 0.5, 0.5, 0.4275], ["N", 0.6667, 0.8333, 0.4275], ["N", 0.5, 0.0, 0.4275], ["N", 0.6667, 0.3333, 0.4275], ["N", 0.8333, 0.6667, 0.4275], ["N", 0.8333, 0.1667, 0.4275], ["Ga", 0.0, 0.5, 0.3849], ["Ga", 0.1667, 0.8333, 0.3849], ["Ga", 0.0, 0.0, 0.3849], ["Ga", 0.1667, 0.3333, 0.3849], ["Ga", 0.3333, 0.6667, 0.3849], ["Ga", 0.3333, 0.1667, 0.3849], ["Ga", 0.5, 0.5, 0.3849], ["Ga", 0.6667, 0.8333, 0.3849], ["Ga", 0.5, 0.0, 0.3849], ["Ga", 0.6667, 0.3333, 0.3849], ["Ga", 0.8333, 0.6667, 0.3849], ["Ga", 0.8333, 0.1667, 0.3849], ["N", 0.1667, 0.6667, 0.371], ["N", 0.3333, 1.0, 0.371], ["N", 0.1667, 0.1667, 0.371], ["N", 0.3333, 0.5, 0.371], ["N", 0.5, 0.8333, 0.371], ["N", 0.5, 0.3333, 0.371], ["N", 0.6667, 0.6667, 0.371], ["N", 0.8333, 1.0, 0.371], ["N", 0.6667, 0.1667, 0.371], ["N", 0.8333, 0.5, 0.371], ["N", 0.0, 0.8333, 0.371], ["N", 1.0, 0.3333, 0.371], ["H", 0.3333, 1.0, 0.3487], ["H", 0.1667, 0.1667, 0.3487], ["H", 0.3333, 0.5, 0.3487], ["H", 0.5, 0.8333, 0.3487], ["H", 0.6667, 0.6667, 0.3487], ["H", 0.6667, 0.1667, 0.3487], ["H", 0.8333, 0.5, 0.3487], ["H", 0.0, 0.8333, 0.3487], ["H", 1.0, 0.3333, 0.3487], ["Ga", 0.9948, 0.4975, 0.9991], ["Ga", 0.1647, 0.8306, 0.9995], ["Ga", 0.0004, 0.999, 0.9994], ["Ga", 0.1597, 0.3263, 0.9976], ["Ga", 0.3295, 0.6627, 0.0009], ["Ga", 0.3295, 0.1643, 0.0015], ["Ga", 0.4952, 0.4983, 0.0018], ["Ga", 0.6687, 0.8322, 0.0033], ["Ga", 0.5012, 0.9982, 0.0006], ["Ga", 0.6642, 0.3336, 0.0002], ["Ga", 0.8289, 0.6646, 0.9991], ["Ga", 0.8318, 0.1669, 0.0013], ["N", 0.1623, 0.6634, 0.0139], ["N", 0.3331, 0.9979, 0.0136], ["N", 0.1644, 0.165, 0.0144], ["N", 0.3265, 0.4942, 0.0133], ["N", 0.4991, 0.8307, 0.0147], ["N", 0.4979, 0.3331, 0.0145], ["N", 0.6638, 0.6626, 0.0149], ["N", 0.8357, 0.0005, 0.0149], ["N", 0.6628, 0.1672, 0.0142], ["N", 0.829, 0.4997, 0.0141], ["N", 0.9974, 0.8297, 0.0128], ["N", 0.9989, 0.3336, 0.0136], ["Ga", 0.1655, 0.666, 0.0562], ["Ga", 0.3333, 0.9996, 0.0564], ["Ga", 0.166, 0.1669, 0.0564], ["Ga", 0.3315, 0.4985, 0.0562], ["Ga", 0.4996, 0.833, 0.057], ["Ga", 0.5002, 0.3333, 0.0568], ["Ga", 0.6669, 0.6658, 0.0571], ["Ga", 0.8347, 0.0007, 0.0569], ["Ga", 0.666, 0.167, 0.0566], ["Ga", 0.833, 0.5002, 0.0563], ["Ga", 0.9996, 0.8328, 0.0559], ["Ga", 0.0006, 0.334, 0.056], ["N", 0.0, 0.5, 0.0705], ["N", 0.1667, 0.8333, 0.0705], ["N", 0.0, 0.0, 0.0705], ["N", 0.1667, 0.3333, 0.0705], ["N", 0.3333, 0.6667, 0.0705], ["N", 0.3333, 0.1667, 0.0705], ["N", 0.5, 0.5, 0.0705], ["N", 0.6667, 0.8333, 0.0705], ["N", 0.5, 0.0, 0.0705], ["N", 0.6667, 0.3333, 0.0705], ["N", 0.8333, 0.6667, 0.0705], ["N", 0.8333, 0.1667, 0.0705], ["Ga", 0.0, 0.5, 0.1132], ["Ga", 0.1667, 0.8333, 0.1132], ["Ga", 0.0, 0.0, 0.1132], ["Ga", 0.1667, 0.3333, 0.1132], ["Ga", 0.3333, 0.6667, 0.1132], ["Ga", 0.3333, 0.1667, 0.1132], ["Ga", 0.5, 0.5, 0.1132], ["Ga", 0.6667, 0.8333, 0.1132], ["Ga", 0.5, 0.0, 0.1132], ["Ga", 0.6667, 0.3333, 0.1132], ["Ga", 0.8333, 0.6667, 0.1132], ["Ga", 0.8333, 0.1667, 0.1132], ["N", 0.1667, 0.6667, 0.1271], ["N", 0.3333, 1.0, 0.1271], ["N", 0.1667, 0.1667, 0.1271], ["N", 0.3333, 0.5, 0.1271], ["N", 0.5, 0.8333, 0.1271], ["N", 0.5, 0.3333, 0.1271], ["N", 0.6667, 0.6667, 0.1271], ["N", 0.8333, 1.0, 0.1271], ["N", 0.6667, 0.1667, 0.1271], ["N", 0.8333, 0.5, 0.1271], ["N", 0.0, 0.8333, 0.1271], ["N", 1.0, 0.3333, 0.1271], ["Ga", 0.1667, 0.6667, 0.1697], ["Ga", 0.3333, 1.0, 0.1697], ["Ga", 0.1667, 0.1667, 0.1697], ["Ga", 0.3333, 0.5, 0.1697], ["Ga", 0.5, 0.8333, 0.1697], ["Ga", 0.5, 0.3333, 0.1697], ["Ga", 0.6667, 0.6667, 0.1697], ["Ga", 0.8333, 1.0, 0.1697], ["Ga", 0.6667, 0.1667, 0.1697], ["Ga", 0.8333, 0.5, 0.1697], ["Ga", 0.0, 0.8333, 0.1697], ["Ga", 1.0, 0.3333, 0.1697], ["N", 0.0, 0.5, 0.1837], ["N", 0.1667, 0.8333, 0.1837], ["N", 0.0, 0.0, 0.1837], ["N", 0.1667, 0.3333, 0.1837], ["N", 0.3333, 0.6667, 0.1837], ["N", 0.3333, 0.1667, 0.1837], ["N", 0.5, 0.5, 0.1837], ["N", 0.6667, 0.8333, 0.1837], ["N", 0.5, 0.0, 0.1837], ["N", 0.6667, 0.3333, 0.1837], ["N", 0.8333, 0.6667, 0.1837], ["N", 0.8333, 0.1667, 0.1837], ["Ga", 0.0, 0.5, 0.2263], ["Ga", 0.1667, 0.8333, 0.2263], ["Ga", 0.0, 0.0, 0.2263], ["Ga", 0.1667, 0.3333, 0.2263], ["Ga", 0.3333, 0.6667, 0.2263], ["Ga", 0.3333, 0.1667, 0.2263], ["Ga", 0.5, 0.5, 0.2263], ["Ga", 0.6667, 0.8333, 0.2263], ["Ga", 0.5, 0.0, 0.2263], ["Ga", 0.6667, 0.3333, 0.2263], ["Ga", 0.8333, 0.6667, 0.2263], ["Ga", 0.8333, 0.1667, 0.2263], ["N", 0.1667, 0.6667, 0.2402], ["N", 0.3333, 1.0, 0.2402], ["N", 0.1667, 0.1667, 0.2402], ["N", 0.3333, 0.5, 0.2402], ["N", 0.5, 0.8333, 0.2402], ["N", 0.5, 0.3333, 0.2402], ["N", 0.6667, 0.6667, 0.2402], ["N", 0.8333, 1.0, 0.2402], ["N", 0.6667, 0.1667, 0.2402], ["N", 0.8333, 0.5, 0.2402], ["N", 0.0, 0.8333, 0.2402], ["N", 1.0, 0.3333, 0.2402], ["H", 0.3333, 1.0, 0.2625], ["H", 0.1667, 0.1667, 0.2625], ["H", 0.3333, 0.5, 0.2625], ["H", 0.5, 0.8333, 0.2625], ["H", 0.6667, 0.6667, 0.2625], ["H", 0.6667, 0.1667, 0.2625], ["H", 0.8333, 0.5, 0.2625], ["H", 0.0, 0.8333, 0.2625], ["H", 1.0, 0.3333, 0.2625], ["O", 0.6371, 0.0164, 0.8984], ["Ti", 0.3035, 0.308, 0.6739], ["Ti", 0.8266, 0.6592, 0.8215], ["Ti", 0.2738, 0.7351, 0.8251], ["Ti", 0.9987, 0.1754, 0.6755], ["O", 0.1569, 0.7986, 0.6488], ["O", 0.1866, 0.6324, 0.7543], ["O", 0.648, 0.8531, 0.7859], ["O", 0.3715, 0.1206, 0.789], ["O", 0.7849, 0.5441, 0.8534], ["O", 0.3291, 0.667, 0.6535], ["Hf", 0.1535, 0.4733, 0.724], ["O", 0.1966, 0.8359, 0.9597], ["O", 0.4693, 0.2582, 0.9072], ["Ti", 0.7741, 0.3552, 0.7838], ["Hf", 0.1419, 0.7662, 0.8863], ["Hf", 0.9202, 0.465, 0.8661], ["O", 0.7733, 0.5121, 0.7023], ["O", 0.0711, 0.8887, 0.8753], ["Ti", 0.5766, 0.0901, 0.827], ["O", 0.8456, 0.0194, 0.6902], ["O", 0.3554, 0.6489, 0.8621], ["O", 0.6479, 0.3471, 0.9591], ["N", 0.9349, 0.2881, 0.8741], ["N", 0.4419, 0.4027, 0.8552], ["Hf", 0.4641, 0.6584, 0.688], ["O", 0.9155, 0.1054, 0.7974], ["O", 0.5063, 0.9666, 0.9596], ["O", 0.6416, 0.1493, 0.7912], ["O", 0.1065, 0.3182, 0.7529], ["O", 0.8777, 0.0563, 0.9169], ["Ti", 0.1027, 0.0613, 0.8658], ["O", 0.7252, 0.0808, 0.8397], ["Hf", 0.7829, 0.9113, 0.8218], ["N", 0.1149, 0.6436, 0.8525], ["N", 0.9361, 0.0578, 0.8535], ["O", 0.7109, 0.2102, 0.6979], ["O", 0.8411, 0.5501, 0.7942], ["O", 0.5765, 0.8691, 0.7002], ["O", 0.9391, 0.854, 0.8138], ["Hf", 0.8269, 0.5019, 0.9343], ["O", 0.674, 0.6713, 0.8162], ["Ti", 0.6736, 0.536, 0.6694], ["Hf", 0.1514, 0.962, 0.7943], ["Hf", 0.9666, 0.2496, 0.8304], ["N", 0.4702, 0.956, 0.7442], ["O", 0.4237, 0.438, 0.7971], ["O", 0.7995, 0.1422, 0.9628], ["O", 0.1651, 0.3716, 0.8294], ["Ti", 0.635, 0.6534, 0.9394], ["O", 0.6874, 0.8238, 0.9633], ["O", 0.6341, 0.332, 0.7596], ["O", 0.3383, 0.1984, 0.6517], ["Ti", 0.1715, 0.6836, 0.6734], ["O", 0.0732, 0.031, 0.7585], ["O", 0.3309, 0.6734, 0.9609], ["O", 0.9383, 0.8472, 0.7053], ["Hf", 0.8621, 0.3958, 0.6829], ["O", 0.675, 0.6792, 0.6957], ["O", 0.4232, 0.9093, 0.8385], ["O", 0.7611, 0.378, 0.8973], ["O", 0.5539, 0.2363, 0.842], ["Hf", 0.6693, 0.0435, 0.6752], ["Ti", 0.0294, 0.626, 0.7733], ["Hf", 0.5946, 0.3935, 0.8772], ["Ti", 0.2897, 0.8132, 0.7345], ["O", 0.1651, 0.3076, 0.6506], ["O", 0.9776, 0.9918, 0.6493], ["O", 0.3559, 0.159, 0.7202], ["O", 0.5222, 0.017, 0.6495], ["O", 0.1385, 0.1583, 0.6959], ["O", 0.9533, 0.4895, 0.9608], ["O", 0.8745, 0.3683, 0.8238], ["Ti", 0.8147, 0.6719, 0.7256], ["O", 0.0149, 0.5131, 0.6508], ["O", 0.3719, 0.6557, 0.8048], ["O", 0.9845, 0.6113, 0.9047], ["O", 0.673, 0.8448, 0.6511], ["O", 0.3446, 0.1864, 0.9618], ["O", 0.797, 0.6496, 0.9582], ["Ti", 0.8288, 0.102, 0.8805], ["O", 0.5717, 0.7515, 0.9153], ["O", 0.0008, 0.3152, 0.6971], ["N", 0.2062, 0.102, 0.8302], ["N", 0.1527, 0.7709, 0.8006], ["Hf", 0.5098, 0.8165, 0.8807], ["O", 0.7105, 0.3966, 0.6518], ["Ti", 0.8339, 0.8602, 0.6722], ["O", 0.0383, 0.5541, 0.7032], ["Hf", 0.1568, 0.9946, 0.7186], ["O", 0.6507, 0.5377, 0.9124], ["O", 0.6585, 0.8317, 0.8559], ["O", 0.8167, 0.0618, 0.7428], ["Hf", 0.3563, 0.5083, 0.8359], ["O", 0.3003, 0.6834, 0.7053], ["Hf", 0.6185, 0.9044, 0.7438], ["Ti", 0.4814, 0.3225, 0.9426], ["O", 0.2085, 0.8504, 0.7021], ["O", 0.1345, 0.2938, 0.9582], ["O", 0.8131, 0.6885, 0.6493], ["Hf", 0.4692, 0.1407, 0.7512], ["O", 0.7028, 0.6494, 0.7549], ["O", 0.2298, 0.9322, 0.753], ["O", 0.1569, 0.1562, 0.9011], ["O", 0.9283, 0.4205, 0.763], ["Hf", 0.5385, 0.6349, 0.779], ["Ti", 0.336, 0.8213, 0.945], ["Hf", 0.6903, 0.9823, 0.9393], ["O", 0.3135, 0.4595, 0.7024], ["Hf", 0.3987, 0.2651, 0.8211], ["O", 0.9732, 0.7067, 0.7477], ["Ti", 0.9831, 0.1381, 0.7599], ["Ti", 0.0616, 0.1417, 0.9351], ["N", 0.4889, 0.4934, 0.6576], ["O", 0.0217, 0.0033, 0.9598], ["O", 0.4912, 0.6869, 0.7409], ["O", 0.849, 0.1854, 0.65], ["O", 0.4977, 0.5012, 0.9598], ["O", 0.3327, 0.8225, 0.9043]]}, "definitions": "The barrier for holes is the channel's valence edge less the insulator's, and that for electrons is the insulator's conduction edge less the channel's. By our own rule, the glass's valence edge passes over one filled level for every 20 anions, which in oxides usually puts it 0.2 to 0.7 eV under the highest, and with nitrogen can put it further. Its conduction edge passes over up to as many empty levels that are spread over fewer than ten atoms.", "run_times": ["r²SCAN and HSE06 on the channel's crystal (4 atoms): 11 s on 16 vCPUs (Intel Xeon).", "melt, quench and vibrations of the glass with PET-MAD, 6 runs (99 atoms): 1,106 to 1,254 s each on 4 vCPUs (Intel Xeon).", "r²SCAN relaxation of the glass in the DFT code, 6 runs (99 atoms): 275 to 883 s each on 16 vCPUs (AMD EPYC, Intel Xeon).", "levels of the glass in the DFT code, once with HSE06 and twice with dielectric-dependent PBE0, 6 runs (99 atoms): 352 to 771 s each on 16 vCPUs (AMD EPYC).", "melt and quench of the insulator on the channel with PET-MAD, 10 runs (287 atoms): 1,051 to 2,146 s each on 16 vCPUs (AMD EPYC, Intel Xeon).", "r²SCAN relaxation of the stack in the DFT code, 10 runs (377 atoms): 441 to 1,042 s each on 16 vCPUs (AMD EPYC, Intel Xeon)."]}